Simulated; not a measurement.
{"material": "amorphous SiO₂/largely crystalline HfO₂ with an oxide layer of Sr, at 10.9×10¹⁴ cations/cm²", "family": "thinner and thicker dipole layers between amorphous silica and largely crystalline hafnia", "design": {"dopant": "Sr", "codopant": null, "share": 50, "cations": 12}, "added_cations_1e14_per_cm2": {"Sr": 10.88}, "method": "Learned potentials made this structure. NEP89 quenched the two films, and PET-MAD relaxed them, and then, with every mass set to 25 u, melted the middle of the stack at 5000 K, held it at 3200 K for 4.5 ps, cooled it to 1400 K in 9 ps and then to 100 K, and relaxed it. r²SCAN at 500 eV (PAW, Γ point, dipole correction) then relaxed it for up to 12 steps, towards 0.12 eV/Å. Atoms tagged 0 stayed where the potentials put them, and those tagged 2 moved as one body. The undoped stacks' and crystalline oxides' values were calculated beforehand in the DFT code, with the same PAW files. A threshold shift is the vacuum step of a blank, which is the same stack with a layer of HfO₂, less this stack's. The blank's layer has as many cations as this one. What HSE06 adds to the blank is taken from a blank with eight. No cell was tested for whether bonds still join the silica to the hafnia.", "check_against_measurements": "At this dose the method failed its check. With La, Al and Y, mean shifts from the blank were 0.37 V off, where predicting no shift gives 0.29, though the three came out in the measured order. From the stack with no layer, which wasn't the check's zero, they were 0.20 V off. The measured values were interpolated or scaled from other doses, and the other elements and quantities are unchecked at this one. Measured with Sr alone, in other stacks: the most negative of five caps of unknown dose (Kirsch et al., Applied Physics Letters, 2008), whose shifts were 0.25 to 0.6 V in size (Sivasubramani et al., VLSI Symposium 2007).", "limits": "There is no silicon channel, gate metal or fixed charge, and the layer was put at the interface by hand. The potentials have no explicit long-range electrostatics. PET-MAD's energies favour large dipoles more than r²SCAN's do, so it probably exaggerates differences between layers. The slab's free faces can set its gap. The melt's height is fixed by an assumed volume for each oxide, which the added thickness mostly repeats.", "note": "This is one small glass. Its step scatters from glass to glass by 0.6 to 1.2 V, depending on the layer, so only the mean of many is a prediction. A state's shares are as the DFT code divides it among the atoms, and another division would give other shares.", "zero_of_the_shifts": "The blank only adds HfO₂ to HfO₂, which should shift nothing, yet its vacuum step lies 0.41 ± 0.05 V from that of the stack with no layer, for an unknown cause. So the zero of these shifts is unsure by about that much, and those from the blank were mostly more negative than the measured ones.", "threshold_shift_of_all_cells_V": {"mean": -1.608, "standard_error": 0.092, "cells": 128, "mean_from_the_stack_with_no_layer": -1.198}, "r2SCAN": {"vacuum_step_hafnia_less_silica_eV": 0.437, "slab_gap_eV": 3.875, "highest_filled_state_shares": {"O": 0.93, "Si": 0.0, "Hf": 0.05, "Sr": 0.01}, "lowest_empty_state_shares": {"O": 0.64, "Si": 0.14, "Hf": 0.06, "Sr": 0.17}, "threshold_shift_V": -0.998, "largest_force_left_eV_per_angstrom": 0.111, "dopants": {"Sr": {"effective_coordination_number": 5.36, "oxygen_bond_angstrom": 2.543, "share_of_its_oxygens_on_Si": 0.39, "share_of_its_oxygens_on_Hf": 0.74}}, "Si_O_Si_bridges": 43, "oxygens_on_one_Si": 11, "O_O_bonds": 0}, "structure_from_the_learned_potentials": {"cell_angstrom": [10.5, 10.5, 31.0], "elements": "O O Si Si Si O O O Si O O Si O O Si O Si O Si Si O O O O O Si O Si O O O O Si O Si Si O O Si O O O O Si O O O O O O Si O O Si O O O O O O Si O Si O Si Si O O O Si Si O O O O O O O Hf O O Hf O Hf O Hf Hf O Hf O Hf Hf O O Hf O O O Hf O O O O O O Hf O O Hf O O Hf O O Hf O Hf O Hf O Hf Hf Hf O Hf O Hf O O O Hf O O O O O O O O O Hf O O Hf O O Sr Sr Sr Sr Sr O Sr Sr O O Sr Sr O O O Sr O O Sr O Sr O", "tags": "111000111001100110111010000111100000001000100111101011110011111010111000221111211121221112211211222122211221112111112111122122111212121122111112111111111111111111111111", "positions_angstrom": [[5.778, 0.425, 11.192], [1.902, 2.378, 10.599], [0.79, 6.2, 11.275], [5.177, 0.056, 7.129], [10.236, 8.836, 7.515], [8.065, 0.122, 8.828], [9.539, 1.966, 13.319], [0.902, 7.87, 14.705], [4.958, 4.636, 12.244], [1.141, 4.42, 7.908], [4.697, 5.555, 5.948], [6.277, 3.983, 15.04], [4.697, 6.181, 12.463], [2.021, 5.082, 5.543], [1.091, 3.98, 6.342], [1.731, 6.807, 12.414], [4.348, 10.35, 11.789], [6.965, 6.523, 7.091], [9.221, 10.032, 10.315], [5.434, 3.445, 9.396], [1.173, 6.434, 9.707], [5.476, 10.496, 8.692], [8.035, 6.696, 9.456], [4.266, 1.364, 6.73], [8.49, 2.088, 7.099], [3.159, 6.142, 6.074], [2.283, 10.496, 5.758], [6.676, 0.701, 9.813], [7.255, 2.691, 15.199], [10.372, 0.002, 11.45], [6.726, 5.434, 15.611], [9.384, 10.019, 6.719], [2.674, 8.983, 6.272], [4.204, 9.258, 6.849], [2.622, 1.268, 6.742], [8.585, 3.684, 6.755], [8.774, 4.814, 7.936], [2.877, 6.382, 7.661], [2.9, 1.442, 9.687], [6.706, 0.15, 6.522], [2.934, 7.616, 5.39], [1.292, 8.655, 7.103], [2.235, 5.447, 14.786], [8.154, 0.487, 7.25], [1.854, 2.555, 6.163], [8.338, 8.776, 10.939], [4.138, 2.47, 9.355], [3.472, 7.633, 14.142], [5.665, 4.155, 10.861], [9.471, 7.399, 7.322], [2.326, 3.852, 11.062], [7.084, 4.106, 6.164], [7.337, 6.353, 11.906], [10.082, 0.385, 13.033], [4.184, 0.478, 13.259], [4.412, 8.719, 11.87], [10.009, 3.853, 5.909], [5.543, 4.683, 8.312], [8.134, 0.835, 10.877], [9.781, 6.655, 11.523], [8.296, 7.151, 10.95], [6.018, 8.194, 13.942], [1.977, 6.851, 14.053], [2.164, 1.002, 8.302], [4.765, 7.697, 13.081], [2.068, 5.464, 8.724], [3.246, 0.211, 10.641], [3.467, 3.853, 12.244], [6.674, 2.362, 9.404], [8.352, 6.4, 7.954], [6.032, 5.204, 6.838], [10.206, 9.215, 9.095], [9.408, 3.262, 23.965], [1.902, 10.123, 23.347], [9.452, 1.693, 21.876], [3.294, 1.345, 16.208], [8.423, 9.401, 19.169], [8.872, 7.874, 16.223], [3.344, 8.523, 23.795], [9.025, 9.759, 13.651], [6.772, 1.942, 23.331], [8.88, 10.048, 20.961], [9.986, 8.606, 25.61], [5.988, 3.715, 22.774], [1.932, 1.528, 25.272], [3.113, 1.486, 23.609], [10.215, 9.457, 15.458], [4.943, 5.549, 22.784], [3.605, 8.096, 19.472], [4.162, 3.305, 23.761], [8.719, 1.343, 23.761], [1.539, 10.063, 21.27], [4.667, 6.287, 19.734], [6.843, 4.679, 24.506], [6.018, 10.28, 22.793], [10.488, 5.943, 17.615], [9.798, 6.956, 23.724], [7.245, 7.669, 25.536], [5.97, 6.543, 24.585], [2.492, 9.757, 19.562], [9.913, 10.098, 23.47], [1.537, 3.478, 23.472], [2.013, 8.574, 25.425], [7.126, 0.622, 21.033], [10.305, 5.078, 21.868], [0.659, 6.849, 25.185], [1.756, 6.738, 23.487], [2.867, 8.33, 21.776], [3.688, 4.672, 20.142], [2.476, 4.975, 21.66], [1.925, 4.953, 25.495], [5.379, 0.838, 19.99], [8.992, 3.69, 17.407], [5.755, 0.006, 16.286], [5.096, 1.725, 16.957], [9.205, 0.763, 15.987], [8.752, 5.166, 23.726], [2.714, 4.326, 18.364], [0.401, 3.064, 21.668], [3.955, 7.99, 17.537], [1.05, 6.684, 21.573], [3.056, 5.099, 23.786], [0.544, 3.311, 25.166], [1.902, 1.622, 21.768], [8.415, 8.466, 24.132], [9.928, 1.346, 25.453], [0.71, 4.167, 17.906], [0.312, 3.209, 19.619], [5.22, 3.516, 20.725], [7.412, 10.259, 24.129], [8.633, 5.75, 16.786], [9.949, 5.137, 25.506], [6.598, 1.826, 18.516], [5.429, 8.314, 23.348], [7.511, 6.742, 23.257], [4.072, 1.565, 18.684], [3.974, 6.689, 24.847], [4.34, 10.447, 24.033], [4.524, 0.903, 21.777], [7.749, 8.893, 22.094], [9.364, 2.8, 15.373], [7.645, 4.475, 21.929], [0.094, 8.478, 21.207], [0.72, 10.196, 25.059], [9.219, 4.759, 14.936], [0.952, 9.718, 16.932], [2.515, 2.547, 14.422], [6.707, 0.158, 14.031], [3.921, 5.772, 16.537], [8.9, 1.19, 18.263], [8.343, 3.244, 11.502], [2.983, 4.71, 9.836], [8.243, 7.07, 13.919], [6.637, 8.578, 17.654], [5.902, 4.004, 13.411], [4.923, 3.542, 15.854], [0.097, 8.204, 18.593], [6.517, 7.007, 21.195], [5.3, 9.283, 19.804], [0.752, 2.918, 16.326], [0.913, 4.547, 11.5], [1.84, 1.126, 18.165], [1.888, 6.822, 19.752], [7.545, 6.138, 18.379], [7.482, 3.965, 19.57], [0.845, 0.226, 14.065], [3.266, 9.582, 15.591], [0.11, 0.276, 19.989]]}, "structure_after_r2SCAN": {"cell_angstrom": [10.5, 10.5, 31.0], "elements": "O O Si Si Si O O O Si O O Si O O Si O Si O Si Si O O O O O Si O Si O O O O Si O Si Si O O Si O O O O Si O O O O O O Si O O Si O O O O O O Si O Si O Si Si O O O Si Si O O O O O O O Hf O O Hf O Hf O Hf Hf O Hf O Hf Hf O O Hf O O O Hf O O O O O O Hf O O Hf O O Hf O O Hf O Hf O Hf O Hf Hf Hf O Hf O Hf O O O Hf O O O O O O O O O Hf O O Hf O O Sr Sr Sr Sr Sr O Sr Sr O O Sr Sr O O O Sr O O Sr O Sr O", "tags": "111000111001100110111010000111100000001000100111101011110011111010111000221111211121221112211211222122211221112111112111122122111212121122111112111111111111111111111111", "positions_angstrom": [[5.68, 0.5, 11.176], [1.854, 2.41, 10.596], [0.792, 6.264, 11.216], [5.177, 0.056, 7.129], [10.236, 8.836, 7.515], [8.065, 0.122, 8.828], [9.5, 1.908, 13.22], [0.89, 7.842, 14.572], [4.88, 4.633, 12.21], [1.141, 4.42, 7.908], [4.697, 5.555, 5.948], [6.251, 3.912, 14.98], [4.703, 6.198, 12.328], [2.021, 5.082, 5.543], [1.091, 3.98, 6.342], [1.809, 6.828, 12.303], [4.281, 10.352, 11.751], [6.965, 6.523, 7.091], [9.138, 10.014, 10.269], [5.401, 3.433, 9.375], [1.152, 6.458, 9.642], [5.476, 10.496, 8.692], [8.024, 6.686, 9.441], [4.266, 1.364, 6.73], [8.49, 2.088, 7.099], [3.159, 6.142, 6.074], [2.283, 10.496, 5.758], [6.636, 0.719, 9.829], [7.224, 2.609, 15.002], [10.311, -0.009, 11.351], [6.718, 5.356, 15.551], [9.384, 10.019, 6.719], [2.674, 8.983, 6.272], [4.204, 9.258, 6.849], [2.622, 1.268, 6.742], [8.585, 3.684, 6.755], [8.774, 4.814, 7.936], [2.877, 6.382, 7.661], [2.854, 1.471, 9.692], [6.706, 0.15, 6.522], [2.934, 7.616, 5.39], [1.292, 8.655, 7.103], [2.226, 5.451, 14.68], [8.154, 0.487, 7.25], [1.854, 2.555, 6.163], [8.233, 8.756, 10.878], [4.09, 2.482, 9.32], [3.482, 7.629, 14.053], [5.6, 4.115, 10.847], [9.471, 7.399, 7.322], [2.258, 3.892, 11.061], [7.084, 4.106, 6.164], [7.45, 6.165, 11.841], [10.03, 0.337, 12.933], [4.092, 0.45, 13.226], [4.4, 8.726, 11.775], [10.009, 3.853, 5.909], [5.543, 4.683, 8.312], [8.032, 0.797, 10.892], [9.832, 6.825, 11.493], [8.31, 7.133, 10.926], [6.037, 8.158, 13.799], [1.992, 6.842, 13.947], [2.164, 1.002, 8.302], [4.745, 7.696, 12.984], [2.068, 5.464, 8.724], [3.165, 0.218, 10.623], [3.395, 3.869, 12.241], [6.636, 2.359, 9.368], [8.352, 6.4, 7.954], [6.032, 5.204, 6.838], [10.206, 9.215, 9.095], [9.412, 2.986, 23.753], [1.906, 9.847, 23.134], [9.46, 1.428, 21.671], [3.247, 1.231, 16.099], [8.393, 9.217, 18.959], [8.885, 7.785, 16.116], [3.349, 8.247, 23.583], [8.994, 9.692, 13.537], [6.782, 1.675, 23.16], [8.854, 9.808, 20.76], [9.991, 8.331, 25.398], [5.996, 3.43, 22.597], [1.937, 1.252, 25.059], [3.118, 1.211, 23.396], [10.178, 9.374, 15.336], [4.939, 5.273, 22.551], [3.604, 7.894, 19.363], [4.166, 3.029, 23.549], [8.724, 1.068, 23.548], [1.496, 9.801, 21.078], [4.653, 6.024, 19.52], [6.848, 4.403, 24.293], [6.015, 10.01, 22.598], [10.512, 5.786, 17.428], [9.803, 6.681, 23.512], [7.25, 7.394, 25.324], [5.974, 6.267, 24.372], [2.425, 9.502, 19.354], [9.917, 9.822, 23.258], [1.542, 3.203, 23.259], [2.018, 8.299, 25.213], [7.133, 0.412, 20.853], [10.3, 4.819, 21.655], [0.663, 6.573, 24.973], [1.76, 6.463, 23.274], [2.867, 8.069, 21.556], [3.71, 4.4, 19.965], [2.465, 4.707, 21.44], [1.929, 4.678, 25.282], [5.375, 0.749, 19.878], [8.956, 3.583, 17.237], [5.708, -0.118, 16.172], [5.046, 1.597, 16.846], [9.151, 0.683, 15.838], [8.757, 4.891, 23.514], [2.682, 4.077, 18.221], [0.391, 2.804, 21.47], [3.972, 7.828, 17.419], [1.038, 6.419, 21.364], [3.06, 4.824, 23.574], [0.549, 3.035, 24.953], [1.88, 1.354, 21.529], [8.419, 8.19, 23.919], [9.933, 1.07, 25.241], [0.69, 3.998, 17.75], [0.258, 2.958, 19.412], [5.232, 3.202, 20.516], [7.416, 9.984, 23.917], [8.636, 5.632, 16.674], [9.953, 4.861, 25.294], [6.569, 1.714, 18.353], [5.434, 8.039, 23.136], [7.514, 6.474, 23.04], [4.035, 1.369, 18.565], [3.979, 6.414, 24.634], [4.345, 10.171, 23.821], [4.52, 0.746, 21.649], [7.729, 8.638, 21.875], [9.34, 2.716, 15.247], [7.647, 4.195, 21.73], [0.071, 8.211, 21.009], [0.725, 9.92, 24.847], [9.15, 4.661, 14.746], [0.913, 9.648, 16.793], [2.426, 2.208, 14.212], [6.713, 0.104, 13.939], [3.821, 5.605, 16.48], [8.855, 1.018, 18.129], [8.099, 3.34, 11.707], [2.968, 4.724, 9.844], [8.196, 6.987, 13.875], [6.588, 8.415, 17.524], [5.832, 4.01, 13.366], [4.944, 3.46, 15.844], [0.107, 8.044, 18.414], [6.509, 6.766, 21.001], [5.253, 9.129, 19.719], [0.725, 2.81, 16.146], [0.851, 4.608, 11.45], [1.796, 0.996, 18.094], [1.873, 6.598, 19.544], [7.601, 6.022, 18.281], [7.471, 3.814, 19.388], [0.811, 0.177, 13.931], [3.255, 9.434, 15.639], [0.08, 0.025, 19.8]]}, "run_times": ["melt and quench of 2 cells with the learned potential PET-MAD, 64 runs (168 atoms): 3,206 to 5,577 s each on 4 vCPUs (AMD EPYC, Intel Xeon).", "r²SCAN relaxation, 128 runs (168 atoms): 98 to 1,326 s each on 16 vCPUs (AMD EPYC, Intel Xeon).", "HSE06 single point, 4 runs (168 atoms): 426 to 1,154 s each on 16 vCPUs (AMD EPYC, Intel Xeon)."]}